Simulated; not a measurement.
{"formula": "Cs3RuBr7", "space_group": "P4/mbm", "property": "orbital make-up of the electronic states", "method": {"name": "r²SCAN+rVV10, with Löwdin's projections of the states", "program": "our DFT code", "known_error": "In our tests on 61 crystals, our DFT code and VASP agreed within 0.05 eV on a centre and 1 point on a share nine times in ten, but another choice of orbitals often changes a share by 10 to 60% of itself, and typically moves a centre by 0.1 eV, or by 0.3 for an early metal's d and 0.7 for a metal's p."}, "notes": ["Our DFT code projects the states on free atoms' orbitals, made orthogonal by Löwdin's method, and our own script averages over energy, so counts and shares are approximate.", "A shell's centre is the mean energy of the middle 80% of its filled states, over all its element's atoms, and its marks are the means around their 10% and 90% points. Its count includes its share of the bonds, so a formally empty shell has one too.", "Energies are from the valence-band top, and states are counted down to −12 eV, or −17 for Cs 5p and Br 4p. A shell may have gaps between its marks, so its centre is a mean and needn't be a level. Weight in a distant band can pull a mark far out, and the centre too.", "The shares of the highest filled and the lowest empty state are means over any states that are degenerate with them. Those within 0.3 eV can differ, since a flatter band nearby can outweigh that state.", "The rest of the states lies in shells that aren't named, such as most elements' outer s, or in no orbital, as between the atoms. Most metals' empty p shells aren't projected on, so their neighbours' counts and shares take in part of that weight.", "The empty d shell of Cs isn't projected on, so the other atoms' shares take in part of that weight.", "These states are calculated without spin–orbit coupling, which would split Br 4p and Cs 5p.", "The remaining notes are on the crystal's structure and ground state.", "Without a U, the gap in r²SCAN+rVV10 of a compound with moments on an open d shell can be several times too narrow.", "r²SCAN+rVV10 can choose the wrong magnetic order, or give one to a crystal that really has none."], "caution": "The crystal's structure or ground state is in some doubt; see the notes after the results.", "structure": {"cell": {"a": 10.381, "c": 7.41}, "sites": [["Cs", "2a", 0, 0, 0], ["Cs", "4h", 0.1765, 0.6765, 0.5], ["Ru", "2d", 0, 0.5, 0], ["Br", "2b", 0, 0, 0.5], ["Br", "4g", 0.1702, 0.6702, 0], ["Br", "8k", 0.3807, 0.8807, 0.2372]], "relaxed_in": "r²SCAN+rVV10", "starting_structure": "a calculated one from the Alexandria database"}, "values": {"filled_shells": {"Cs 5p": {"electrons_per_atom": 6.0, "centre_eV": -7.17, "lower_mark_eV": -7.3, "upper_mark_eV": -6.9}, "Ru 4d": {"electrons_per_atom": 6.5, "centre_eV": -3.15, "lower_mark_eV": -4.5, "upper_mark_eV": -0.4}, "Br 4p": {"electrons_per_atom": 5.5, "centre_eV": -1.88, "lower_mark_eV": -4.1, "upper_mark_eV": -0.6}}, "shares_within_0.3_eV_of_the_valence_band_top_percent": {"Ru 4d": 57, "Br 4p": 41, "the rest": 2}, "shares_within_0.3_eV_of_the_conduction_band_bottom_percent": {"Ru 4d": 70, "Br 4p": 28, "the rest": 2}, "shares_of_the_highest_filled_state_percent": {"Ru 4d": 54, "Br 4p": 44, "the rest": 2}, "shares_of_the_lowest_empty_state_percent": {"Ru 4d": 70, "Br 4p": 27, "the rest": 3}}, "ground_state": {"method": "r²SCAN+rVV10", "program": "our DFT code", "energy_above_hull_meV_per_atom": 47, "magnetic_order": "antiferromagnetic"}, "notes_on_the_results": {"notes": ["The highest energy at which Cs 5p holds most of the states is −6.98 eV, and the next band begins 2.30 eV above that.", "The remaining notes are on the crystal's structure and ground state.", "The ground state leaves out spin–orbit coupling, which is strong on Ru, and can change or remove the moments, and with them the order and any gap."]}, "run_times": {"this_property": ["Our DFT code, r²SCAN+rVV10 single point with density of states (44 atoms, 3×3×3 k-mesh, 144-point k-mesh for the density of states, spin-polarised): 12 min on 16 vCPUs (Intel Xeon)."]}}